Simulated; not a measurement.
{"formula": "MgAl2Si2", "space_group": "P-3m1", "property": "phonon spectrum", "method": {"name": "harmonic phonons by finite displacements in r²SCAN", "program": "The DFT code for the forces and phonopy 4.13 for the interpolation, with our own scripts for the force constants and sums", "known_error": "In our tests on crystals that r²SCAN makes metals without moments, the entropy at 298 K was typically 2% from the measured one and at worst 13% too low (13 crystals), the highest optical frequency at Γ, without any longitudinal shift, typically 4% and at worst 14% (14), and the zone's boundary wasn't tested."}, "notes": ["The force constants are from frozen waves at 8 distinct wavevectors, on a superlattice that is at least 13 Å across.", "The electrons are smeared by 0.15 eV, which weakens any anomaly that comes from the Fermi surface.", "The sums over the modes are given whether or not the crystal survives to each temperature, and leave out anharmonicity, thermal expansion and the electrons' part.", "The k-points can move a metal's low modes far: in our tests a denser mesh raised one by half in one metal, and made a large imaginary one real in another.", "An instability that the Fermi surface causes between the calculated wavevectors could be missed, as could a weak one to a uniform strain.", "The Debye temperature is that of a Debye spectrum with the same mean frequency, and can lie far from the usual one, which rests on the sound waves.", "The dispersion's lines are in the reciprocal axes of the conventional cell, and run from Γ up to the wave that doubles the primitive cell. A point with * is interpolated, which is least sure for the lowest branches, and can make a real mode imaginary."], "caution": "Some of these results are doubtful; see the notes after them.", "structure": {"cell": {"a": 4.065, "c": 6.668}, "sites": [["Mg", "1a", 0, 0, 0], ["Al", "2d", "1/3", "2/3", 0.3661], ["Si", "2d", "1/3", "2/3", 0.7543]], "relaxed_in": "r²SCAN", "starting_structure": "a calculated one from the Materials Project"}, "values": {"has_imaginary_modes": false, "highest_frequency_cm-1": 408, "optical_frequencies_at_gamma_cm-1": [138, 138, 159, 159, 212, 236, 310, 342, 385, 385, 388, 388], "frequencies_at_zone_boundary_cm-1": {"L": [72, 90, 155, 155, 165, 176, 182, 246, 256, 322, 358, 371, 374, 376, 394], "A": [73, 73, 83, 83, 134, 188, 189, 189, 244, 315, 366, 384, 384, 390, 390], "M": [83, 86, 136, 150, 154, 187, 196, 235, 278, 315, 351, 366, 373, 376, 382]}, "dispersion_cm-1": {"(ζ, 0, 0)": {"ζ = 0": [0, 0, 0, 138, 138, 159, 159, 212, 236, 310, 342, 385, 385, 388, 388], "ζ = 1/8*": [43, 49, 93, 138, 153, 164, 170, 210, 237, 308, 331, 381, 387, 391, 395], "ζ = 1/4": [76, 84, 128, 153, 166, 174, 183, 225, 240, 305, 325, 371, 382, 389, 406], "ζ = 3/8*": [78, 108, 120, 148, 160, 190, 194, 235, 264, 305, 348, 366, 372, 377, 400], "ζ = 1/2": [83, 86, 136, 150, 154, 187, 196, 235, 278, 315, 351, 366, 373, 376, 382]}, "(ζ, ζ, 0)": {"ζ = 0": [0, 0, 0, 138, 138, 159, 159, 212, 236, 310, 342, 385, 385, 388, 388], "ζ = 1/6*": [93, 110, 143, 147, 166, 172, 194, 225, 240, 304, 325, 372, 382, 383, 404], "ζ = 1/4": [126, 138, 141, 146, 168, 179, 214, 230, 251, 300, 340, 350, 372, 375, 399], "ζ = 1/3*": [138, 138, 139, 167, 167, 172, 221, 240, 240, 318, 318, 356, 356, 369, 402], "ζ = 1/2": [83, 86, 136, 150, 154, 187, 196, 235, 278, 315, 351, 366, 373, 376, 382]}, "(0, 0, ζ)": {"ζ = 0": [0, 0, 0, 138, 138, 159, 159, 212, 236, 310, 342, 385, 385, 388, 388], "ζ = 1/8*": [21, 21, 44, 129, 129, 167, 167, 212, 237, 306, 348, 385, 385, 389, 389], "ζ = 1/4*": [41, 41, 85, 113, 113, 178, 178, 209, 240, 306, 358, 385, 385, 389, 389], "ζ = 3/8*": [60, 60, 96, 96, 118, 186, 186, 197, 243, 311, 364, 384, 384, 390, 390], "ζ = 1/2": [73, 73, 83, 83, 134, 188, 189, 189, 244, 315, 366, 384, 384, 390, 390]}}, "density_of_states": {"bin_width_cm-1": 25, "percent_of_modes": [0, 0, 1, 6, 7, 9, 10, 10, 4, 8, 3, 2, 5, 5, 10, 16, 2]}, "mean_frequency_cm-1": 244, "mean_frequency_by_element_cm-1": {"Mg": 158, "Al": 260, "Si": 272}, "debye_temperature_of_the_mean_frequency_K": 469, "widest_gap_cm-1": 15, "branch_groups": [{"branches": 9, "range_cm-1": [0, 278], "kinetic_energy_percent": {"Al": 39, "Mg": 33, "Si": 29}}, {"branches": 6, "range_cm-1": [293, 408], "kinetic_energy_percent": {"Si": 57, "Al": 42}}], "zero_point_energy_meV_per_atom": 45.4, "vibrational_free_energy_meV_per_atom": {"50 K": 45, "100 K": 43, "200 K": 31, "298 K": 9, "600 K": -98, "1000 K": -297}, "vibrational_entropy_J_per_K_mol_atoms": {"50 K": 1.5, "100 K": 6.4, "200 K": 17.0, "298 K": 25.2, "600 K": 41.5, "1000 K": 53.9}, "isochoric_heat_capacity_J_per_K_mol_atoms": {"50 K": 3.8, "100 K": 11.1, "200 K": 19.0, "298 K": 21.9, "600 K": 24.1, "1000 K": 24.6}, "isochoric_specific_heat_at_298_K_J_per_g_K": 0.815, "mean_on_site_force_constant_N_per_m": {"Mg": 39, "Al": 125, "Si": 141}, "rms_displacement_along_one_axis_at_298_K_Å": {"Mg": 0.127, "Al": 0.096, "Si": 0.092}, "rms_displacement_along_one_axis_at_0_K_Å": {"Mg": 0.069, "Al": 0.055, "Si": 0.053}, "rms_displacement_by_axis_at_298_K_Å": {"Mg": {"c": 0.117, "perpendicular to c": 0.131}, "Al": {"c": 0.102, "perpendicular to c": 0.092}, "Si": {"c": 0.095, "perpendicular to c": 0.091}}}, "ground_state": {"method": "r²SCAN", "program": "dft", "energy_above_hull_meV_per_atom": 38, "magnetic_order": "none"}, "notes_on_the_results": {"notes": ["The zone's boundary is listed only where a wave doubles the cell. The softest mode there has 41% of its kinetic energy on Si, 40% on Al and 19% on Mg, and moves the atoms mostly perpendicular to c.", "It's calculated as a metal, without LO–TO splitting, so if the real crystal has a gap, the top of each band of modes may be too low."]}, "run_times": {"this_property": ["r²SCAN single point, 41 runs: from 10 s (5 atoms, 864 k-points) to 40 s (20 atoms, 216 k-points) on 16 vCPUs (AMD EPYC), summing to 16 min.", "phonopy, phonon spectrum and thermal properties from given force constants (5 atoms): 1 s on 4 vCPUs (AMD EPYC).", "phonopy, phonon density of states from given force constants (5 atoms): 1 s on 4 vCPUs (AMD EPYC).", "phonopy, phonon dispersion from given force constants (5 atoms): 1 s on 4 vCPUs (AMD EPYC).", "Together these used 4.1 vCPU-hours."]}}